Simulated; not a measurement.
{"formula": "CrCoNi2", "space_group": "Pmmn", "property": "altermagnetism and spin splitting", "method": {"name": "r²SCAN", "program": "dft", "known_error": "Its classing of a given order agreed with a second analysis for all 137 antiferromagnets in our tests, so it is as sure as the calculated order and structure."}, "notes": ["The remaining notes are on the crystal's structure and ground state.", "r²SCAN puts the magnetic metals Cr, Fe and Co too low in energy beside many of their compounds, so one that has been made can seem unstable, most of all where that element is among its competing phases.", "r²SCAN can give a metal moments that are too large, or that the real one lacks, and can choose the wrong order."], "values": {"is_altermagnet": false, "largest_spin_moment_within_a_sphere_μB": 2.21}, "structure": {"origin_choice": 2, "cell": {"a": 4.055, "b": 4.981, "c": 4.352}, "sites": [["Cr", "2a", 0.25, 0.25, 0.1612], ["Co", "2b", 0.25, 0.75, 0.1695], ["Ni", "4e", 0.25, 0.0033, 0.6599]], "relaxed_in": "r²SCAN", "starting_structure": "a calculated one from the Alexandria database"}, "ground_state": {"method": "r²SCAN", "program": "dft", "energy_above_hull_meV_per_atom": 96, "magnetic_order": "antiferromagnetic"}, "notes_on_the_results": {"notes": ["In the calculated order, spins are opposed in half of the Co–Cr pairs at 2.49 Å and in all of the Cr–Cr pairs at 3.50 Å. The real crystal's pattern can be another.", "It isn't an altermagnet, since a translation takes one spin's atoms to the other's, which makes the two spins' bands the same at every k-point. None of the orders that were searched is one."]}}